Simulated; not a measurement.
{"series": "Exchange of hydroxide, oxide or water for C₂H₈O₇P₂, to give Hf(IV) with 1 × 1-hydroxyethane-1,1-diphosphonate, at a net charge of q", "what_changes": "the net charge q, by protons", "about": "These values are gathered from the members' own records, and the series may have further members that aren't given here. A pair of members is compared in the methods that have both. The methods disagree on it if two put it in opposite orders, each by more than any stated margin, and it's otherwise too close to tell if one is within that margin. Signs are counted likewise. A percentage is null where the mean size is within the margin. Agreement between methods doesn't show that they're right.", "quantities": [{"quantity": "log₁₀ K of exchange, with 12 outer waters", "methods_and_checks": ["Single points in def2-TZVPD and SMD water, with any CCSD(T) in a local approximation (DLPNO) and near its basis limit, on B3LYP-D4's structures and vibrations of the lowest forms that a learned potential proposed, at 25 °C. Any CCSD(T) has ωB97M-V's outer waters. All methods share their arrangements, which scatter by about 6 kJ/mol a solute, so small differences between members may be chance. We found too few measured constants of this sort to check it. As a rough guide, this is the check of our binding constants. Against 553 binding constants that were measured, or follow from measured constants, ωB97M-V's values with 12 outer waters were 2.5 powers of ten off on average (50% of their mean size), with a mean error of +1.8."], "members": [{"member": "q = +2", "note": "[Hf(OH)₂(H₂O)₆]²⁺ + C₂H₈O₇P₂ ⇌ [Hf(C₂H₆O₇P₂)(H₂O)₆]²⁺ + 2 H₂O.", "ωB97M-V": 13.4, "PBE0-D3(BJ)": 12.5, "r²SCAN-D4": 9.7}, {"member": "q = 0", "note": "[Hf(OH)₄(H₂O)₂] + C₂H₈O₇P₂ ⇌ [Hf(C₂H₅O₇P₂)(OH)(H₂O)₃] + 2 H₂O.", "ωB97M-V": 16.9, "PBE0-D3(BJ)": 14.6, "r²SCAN-D4": 13.5}], "agreement": {"margin": 0.5, "all methods": {"on_each_member's_sign": {"agree": 2, "disagree": 0}, "on_each_pair's_order": {"agree": 1, "disagree": 0}}, "PBE0-D3(BJ) against ωB97M-V": {"on_each_member's_sign": {"agree": 2, "disagree": 0}, "on_each_pair's_order": {"agree": 1, "disagree": 0}, "mean_difference": -1.6, "mean_absolute_difference_as_percent_of_the_mean_size": 10.6, "mean_absolute_difference_in_changes_between_members_as_percent_of_their_mean_size": 40.0}, "r²SCAN-D4 against ωB97M-V": {"on_each_member's_sign": {"agree": 2, "disagree": 0}, "on_each_pair's_order": {"agree": 1, "disagree": 0}, "mean_difference": -3.55, "mean_absolute_difference_as_percent_of_the_mean_size": 23.4, "mean_absolute_difference_in_changes_between_members_as_percent_of_their_mean_size": 8.6}}}, {"quantity": "log₁₀ K of exchange, with no outer waters", "methods_and_checks": ["Single points in def2-TZVPD and SMD water, with any CCSD(T) in a local approximation (DLPNO) and near its basis limit, on B3LYP-D4's structures and vibrations of the lowest forms that a learned potential proposed, at 25 °C. Each species' form was chosen by ωB97M-V, allowing for outer waters, and so needn't be its lowest without them, or in another method. We found too few measured constants of this sort to check it. As a rough guide, this is the check of our binding constants. Against 553 binding constants that were measured, or follow from measured constants, ωB97M-V's values with no outer waters were 9.3 powers of ten off on average (185% of their mean size), with a mean error of +9.3."], "members": [{"member": "q = +2", "note": "[Hf(OH)₂(H₂O)₆]²⁺ + C₂H₈O₇P₂ ⇌ [Hf(C₂H₆O₇P₂)(H₂O)₆]²⁺ + 2 H₂O.", "ωB97M-V": 18.3, "PBE0-D3(BJ)": 18.5, "r²SCAN-D4": 16.6, "LC-ωPBE-D3(BJ)": 20.4}, {"member": "q = 0", "note": "[Hf(OH)₄(H₂O)₂] + C₂H₈O₇P₂ ⇌ [Hf(C₂H₅O₇P₂)(OH)(H₂O)₃] + 2 H₂O.", "ωB97M-V": 19.4, "PBE0-D3(BJ)": 18.2, "r²SCAN-D4": 17.8, "LC-ωPBE-D3(BJ)": 20.4}], "agreement": {"margin": 0.5, "all methods": {"on_each_member's_sign": {"agree": 2, "disagree": 0}, "on_each_pair's_order": {"agree": 0, "disagree": 0, "too_close_to_tell": 1}}, "PBE0-D3(BJ) against ωB97M-V": {"on_each_member's_sign": {"agree": 2, "disagree": 0}, "on_each_pair's_order": {"agree": 0, "disagree": 0, "too_close_to_tell": 1}, "mean_difference": -0.5, "mean_absolute_difference_as_percent_of_the_mean_size": 3.7, "mean_absolute_difference_in_changes_between_members_as_percent_of_their_mean_size": 127.3}, "r²SCAN-D4 against ωB97M-V": {"on_each_member's_sign": {"agree": 2, "disagree": 0}, "on_each_pair's_order": {"agree": 1, "disagree": 0}, "mean_difference": -1.65, "mean_absolute_difference_as_percent_of_the_mean_size": 8.8, "mean_absolute_difference_in_changes_between_members_as_percent_of_their_mean_size": 9.1}, "LC-ωPBE-D3(BJ) against ωB97M-V": {"on_each_member's_sign": {"agree": 2, "disagree": 0}, "on_each_pair's_order": {"agree": 0, "disagree": 0, "too_close_to_tell": 1}, "mean_difference": 1.55, "mean_absolute_difference_as_percent_of_the_mean_size": 8.2, "mean_absolute_difference_in_changes_between_members_as_percent_of_their_mean_size": 100.0}}}, {"quantity": "the product's shortest bond from the centre to that ligand, in Å", "methods_and_checks": ["B3LYP-D4 in C-PCM water, with no outer waters. Each species' form was chosen by ωB97M-V, allowing for outer waters, and so needn't be its lowest without them, or in another method."], "members": [{"member": "q = +2", "note": "In [Hf(C₂H₆O₇P₂)(H₂O)₆]²⁺.", "B3LYP-D4": 2.086}, {"member": "q = 0", "note": "In [Hf(C₂H₅O₇P₂)(OH)(H₂O)₃].", "B3LYP-D4": 2.16}]}]}